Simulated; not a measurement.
{"property": "adsorption energy", "adsorbate": "Cl2", "adsorbate_name": "chlorine", "adsorbate_formula": "Cl2", "surface": "bare TiN(100)", "series": ["Adsorption of the halogens on bare TiN(100), changing the halogen", "Adsorption of chlorinating gases on bare TiN(100), changing the gas", "Adsorption of Cl2 on the metals, nitrides and oxides that meet in selective deposition, changing the surface"], "definition": "The energy of the slab with one adsorbate, less those of the relaxed clean slab and the free adsorbate, so that a negative one means binding. It has no zero-point, thermal or spin–orbit term.", "method": "Plane-wave PAW DFT, with a dipole correction and Gaussian smearing of 0.2 eV, extrapolated to none. r²SCAN+rVV10 relaxed the slabs at a cutoff of 570 eV with a shifted 2×2 mesh, and their energies are single points with a Γ-centred 3×3 mesh. rev-vdW-DF2, vdW-DF2 and RPBE each relaxed the lowest structure and its references again, with no search of its own (so a looser form may be lower in it) and with the slab scaled to its own lattice, at 510 eV (570 for vdW-DF2). The free adsorbate is in a box, at Γ with 0.01 eV of smearing. The DFT code's cutoffs are the middle of a smooth edge, and its single points have its search for lower electronic states. The slab's runs have no spin.", "slab": "The slab was cut from the bulk crystal, with 4 atomic layers. The lowest 2 are held at the bulk's places. Its cell has 52 Ti and 52 N, and one adsorbate on one side, which is 0.86 per nm².", "search": "The learned potential PET-MAD with D3 and another learned potential proposed poses from 208 starts and 24 further moves. DFT took a few steps in 8 trials, and went on to relax 3. The search was for the whole molecule, and didn't look for its reactions, whose products may lie much lower. Starts were put in contact, so a barrier may lie between the gas and a structure here.", "known_errors": "Against 5 measured energies of small molecules on RuO₂, IrO₂ and TiN, r²SCAN+rVV10 failed our check. It missed them by 0.47 eV on average (41% of their mean), mostly binding too strongly. The other methods' errors in the energies were 31% in rev-vdW-DF2, 17% in vdW-DF2 and 36% in RPBE. None of those adsorbates split or took the slab's atoms. Against the RPA on its own structures, on Cu, Ru, Mo and TiN, r²SCAN+rVV10 bound molecules more strongly by 0.42 eV on average (44%, in 38 cases), and atoms and radicals by 0.45 eV (12%, in 17). rev-vdW-DF2 did so by 21% and 13%. In 70 random cases, two searches that were at least as thorough as this one differed by over 0.05 eV in five (by up to 1.2 eV, or about 50%), and in a sixth only one of them found a minimum with the molecule whole. So a lower structure is missed in a few per cent or more. In 25 cases, 1.3 to 2 times the area moved the energy by 0.02 eV on average (1%), and 0.19 at most. On ten metallic faces two more held layers moved CO's and O's energies by 0.06 eV on average (2%), and by 0.13 at most. ", "outcome": "No start stayed whole when DFT relaxed it, even one that began with no bond to the surface, so there is no value for the whole adsorbate. The rest is for the lowest product of those starts or of the same at other sites, which needn't be the lowest that there is.", "energy_of_that_product_eV": {"r²SCAN+rVV10": -5.63, "rev-vdW-DF2": -4.95, "vdW-DF2": -5.22, "RPBE": -4.43}, "agreement": "The 4 functionals agree on the sign. They span 1.20 eV, or 21% of r²SCAN+rVV10's value.", "in_r²SCAN+rVV10": {"geometry": {"about": "A bond here is a distance within 0.4 Å of the sum of two covalent radii, or 0.3 Å with H.", "binding": "It is split into 2 × Cl (bonded to the surface's Ti). Within the adsorbate 1 Cl–Cl bond opened.", "bonds_to_the_surface": {"adsorbate Cl to surface Ti (which had 5 N among its neighbours)": {"ang": [2.31, 2.31], "bond_index_ICOBI": [0.75, 0.75]}}, "height_of_its_lowest_Cl_over_the_outermost_N_and_Ti_ang": 2.48, "largest_move_in_the_slab_but_for_H_ang": {"Ti": 0.25}, "shortest_distance_to_its_periodic_images_ang": 6.65}, "rVV10's_term_within_the_whole_eV": -0.22, "bader_charges_e": {"net_on_the_adsorbate's_atoms": -1.34, "at_its_closest_bonds_before_and_after": {"adsorbate Cl": [0.0, -0.67], "surface Ti (which had 5 N among its neighbours)": [1.84, 1.97]}}, "dipole_of_the_free_adsorbate_debye": 0.0, "work_function_clean_and_covered_eV": [2.78, 4.37], "d_band_centre_of_the_clean_site_from_the_fermi_level_eV": {"Ti": 0.83}, "structure": {"about": "In Å, from the slab's nearest atom, with z along the outward normal.", "cell_ang": [[10.77, 0.0, 0.0], [0.0, 10.77, 0.0], [0.0, 0.0, 23.0]], "adsorbate": ["Cl -0.83 4.17 2.31", "Cl 0.01 -0.01 2.31"], "nearest_atoms_of_the_slab": ["Ti 0.00 0.00 0.00", "Ti -0.83 4.16 0.00", "N -1.25 6.23 -0.15", "N 0.42 -2.08 -0.15", "N 2.08 0.42 -0.15", "N -2.91 3.73 -0.15", "N 1.26 4.57 -0.15", "N -2.09 -0.41 -0.15", "N -0.42 2.08 -0.17", "Ti 2.48 -1.65 -0.24"]}}, "as_the_other_functionals_relaxed_it": {"rev-vdW-DF2": {"lattice_longer_by_percent": 0.1, "bond_from_its_Cl_to_Ti_ang": 2.32}, "vdW-DF2": {"lattice_longer_by_percent": 2.5, "bond_from_its_Cl_to_Ti_ang": 2.34}, "RPBE": {"lattice_longer_by_percent": 1.2, "bond_from_its_Cl_to_Ti_ang": 2.35}}, "orbital_levels_from_the_vacuum_eV": {"about": "An empty level within 1.2 eV of the vacuum is left out.", "r²SCAN+rVV10": {"free_adsorbate": {"highest_filled": -7.58, "lowest_empty": -4.12}}}, "runs_below": "They are those on the slab with its adsorbate, and any that ran out of memory. The references' had like inputs, and are left out with their warnings. The first steps were stopped after six on purpose, which the DFT code can call a failure.", "run_times": ["relaxations with a learned potential, and not DFT (106 atoms): 16 s on one shared H100.", "search for poses with the learned potential PET-MAD-S 1.6.0 and D3 (106 atoms): 468 s on 16 vCPUs (AMD EPYC).", "r²SCAN+rVV10 first steps from several poses in the DFT code, 3 runs (106 atoms): 262 to 1,032 s each on 8 vCPUs (AMD EPYC).", "r²SCAN+rVV10 relaxation, 3 runs (106 atoms): 194 to 791 s each on 8 vCPUs (AMD EPYC, Intel Xeon).", "run in the DFT code that needed more memory: 410 s on 8 vCPUs (AMD EPYC).", "r²SCAN+rVV10 single point (106 atoms): 266 s on 16 vCPUs (AMD EPYC).", "rev-vdW-DF2 relaxation (106 atoms): 141 s on 8 vCPUs (Intel Xeon).", "rev-vdW-DF2 single point (106 atoms): 183 s on 8 vCPUs (Intel Xeon).", "vdW-DF2 relaxation (106 atoms): 158 s on 8 vCPUs (AMD EPYC).", "vdW-DF2 single point (106 atoms): 181 s on 8 vCPUs (Intel Xeon).", "RPBE relaxation (106 atoms): 99 s on 8 vCPUs (AMD EPYC).", "RPBE single point (106 atoms): 103 s on 8 vCPUs (AMD EPYC)."]}